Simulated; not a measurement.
{"formula": "CaZnSiO4", "space_group": "Cmcm", "property": "electric field gradients and quadrupole couplings", "method": {"name": "r²SCAN", "program": "dft", "known_error": "In our tests on 74 crystals, 83 quadrupole couplings of various elements lay typically 10% from the measured ones, and within 25% four times in five, though small ones can be far off."}, "notes": ["The gradients are for atoms at rest. Vzz is the tensor's principal value of largest size. A coupling is the size of eQVzz/h, for the isotope's tabulated quadrupole moment Q (Stone, IAEA, INDC(NDS)-0833, 2021). A site's number counts its element's sites in the structure's order.", "The remaining notes are on the crystal's structure and ground state.", "The gap in r²SCAN is typically 20 to 30% too narrow, by our tests."], "caution": "Some of these results are doubtful; see the notes after them.", "structure": {"cell": {"a": 5.976, "b": 9.013, "c": 6.248}, "sites": [["Ca", "4a", 0, 0, 0], ["Zn", "4c", 0, 0.3412, 0.25], ["Si", "4c", 0, 0.6389, 0.25], ["O", "8f", 0, 0.2577, 0.5357], ["O", "8g", 0.2147, 0.5234, 0.25]], "relaxed_in": "r²SCAN", "starting_structure": "a calculated one from the Alexandria database"}, "values": {"sites": {"Ca": {"Vzz_1e21_V_per_m2": 2.76, "asymmetry": 0.73, "isotope": "43Ca", "quadrupole_coupling_size_MHz": 2.72, "highest_NQR_line_MHz": 0.551}, "Zn": {"Vzz_1e21_V_per_m2": -7.66, "asymmetry": 0.8, "Vzz_axis": "along c", "isotope": "67Zn", "quadrupole_coupling_size_MHz": 22.6, "highest_NQR_line_MHz": 6.17}, "Si": {"Vzz_1e21_V_per_m2": 1.07, "asymmetry": 0.91}, "O1": {"Vzz_1e21_V_per_m2": 7.54, "asymmetry": 0.67, "isotope": "17O", "quadrupole_coupling_size_MHz": 4.67, "highest_NQR_line_MHz": 1.3}, "O2": {"Vzz_1e21_V_per_m2": -5.15, "asymmetry": 0.62, "isotope": "17O", "quadrupole_coupling_size_MHz": 3.19, "highest_NQR_line_MHz": 0.898}}}, "ground_state": {"method": "r²SCAN", "program": "dft", "energy_above_hull_meV_per_atom": 54, "magnetic_order": "none"}, "notes_on_the_results": {"notes": ["Where the asymmetry is near 1, Vzz's sign and axis say little."]}, "run_times": {"this_property": ["r²SCAN single point with electric field gradients (14 atoms, 240 k-points): 14 s on 4 vCPUs (AMD EPYC)."]}}